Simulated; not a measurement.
{"formula": "KMnPO4·H2O", "space_group": "Pmn2_1", "property": "magnetic ordering temperature, exchange couplings and magnons", "method": {"name": "r²SCAN+U (U = 1.7 eV on Mn) fit to collinear orders' energies, with a classical Monte Carlo", "program": "The DFT code and UppASD 6.0.2", "known_error": "On oxides and fluorides with a U it was mostly too low, and came within a quarter of the measured ordering temperature for 7 of 9 in our first test but only 1 of 11 in a second, where it gave 0.1 to 2 times the measured one, and it was far too high for a ferromagnetic iodide."}, "notes": ["These values belong to the calculated collinear order, which may well not be the real one, and another order would have others.", "The couplings are from the energies of collinear orders, with the relaxed crystal held. 16 runs were made, in cells of up to 40 atoms. The k-meshes have 18 to 36 points.", "The Curie–Weiss temperature is much rougher than an ordering temperature, and can have the wrong sign where couplings compete.", "A coupling's neighbours are the number of such pairs that an atom of its first site has, on average.", "With the same couplings, quantum spins S would have mean-field and Curie–Weiss temperatures (S + 1)/S times as large as these classical ones.", "With a U the couplings and magnons may still be too strong. Classical spins order too low, which can hide that in the temperature.", "The remaining notes are on the crystal's structure and ground state.", "In our tests on oxides of divalent Mn or Ni, the gap in r²SCAN with a U was mostly too narrow, by up to 1.8 eV.", "r²SCAN+U can choose the wrong magnetic order, or give one to a crystal that really has none."], "caution": "Some of these results are doubtful; see the notes after them.", "values": {"neel_temperature_K": 11, "mean_field_temperature_K": 30, "curie_weiss_temperature_K": -41, "model_keeps_the_order": true, "magnon_bandwidth_meV": 3.3, "fastest_magnon_speed_km_per_s": 1.2, "mean_spins_with_what_they_induce_μB": {"Mn": 5.0}, "chief_couplings": [{"pair": "Mn–Mn", "distance_Å": 3.76, "neighbours": 4, "spins": "opposed", "J_meV": -2.31}, {"pair": "Mn–Mn", "distance_Å": 4.86, "neighbours": 2, "spins": "parallel", "J_meV": -0.24}, {"pair": "Mn–Mn", "distance_Å": 5.69, "neighbours": 2, "spins": "parallel", "J_meV": -0.46}, {"pair": "Mn–Mn", "distance_Å": 7.48, "neighbours": 4, "spins": "parallel", "J_meV": 0.0}]}, "structure": {"cell": {"a": 5.687, "b": 8.326, "c": 4.864}, "sites": [["K", "2a", 0, 0.0398, 0], ["Mn", "2a", 0, 0.481, 0.111], ["H", "4b", 0.1363, 0.2977, 0.5564], ["P", "2a", 0, 0.7202, 0.546], ["O", "2a", 0, 0.2853, 0.4362], ["O", "2a", 0, 0.6845, 0.8547], ["O", "2a", 0, 0.8998, 0.4934], ["O", "4b", 0.2175, 0.6378, 0.4055]], "relaxed_in": "r²SCAN+U (U = 1.7 eV on Mn)", "starting_structure": "a calculated one from the Materials Project"}, "ground_state": {"method": "r²SCAN+U", "program": "dft", "energy_above_hull_meV_per_atom": 0, "magnetic_order": "antiferromagnetic"}, "notes_on_the_results": {"notes": ["They are fitted to E = −Σ J e·e over pairs of unit vectors, so a positive J favours parallel spins. There are 5 couplings, out to 8.3 Å, which take in those of longer bonds. Of the couplings, 1 is too small to tell from none, and taken as none. The fit misses the energies by 0.00 meV per spin, where those energies span 9.2 meV per spin.", "All of one atom's couplings add up to: Mn +7.82 meV. In such a sum each counts as positive where it favours this order. In the model, parallel spins lie 9.2 meV per spin above this order, with the structure held.", "In the model this order is stable against every small turn, so no spiral, canting or other order lies lower.", "In one direction its order has next to no stiffness, since its layers or chains are hardly coupled or since couplings cancel, and a lone layer or chain of such spins never quite orders. So the Monte Carlo's figure is only an estimate: the temperature at which the order spreads across the finite sample that was simulated, or across one of its layers. Whether and where the real crystal orders would depend on its anisotropy and on quantum fluctuations, which are left out.", "The magnons are from linear spin-wave theory without anisotropy. The long waves' speed in the slowest direction couldn't be settled."]}, "run_times": {"this_property": ["r²SCAN+U single point, 4 runs (spin-polarised): from 16 s (20 atoms, 36 k-points) to 35 s (40 atoms, 18 k-points) on 4 vCPUs (AMD EPYC), summing to 1.7 min.", "r²SCAN+U single point, 12 runs (40 atoms, spin-polarised): from 15 s to 26 s (both of those: 24 k-points) on 16 vCPUs, summing to 3.7 min.", "UppASD, classical Heisenberg Monte Carlo temperature scan with the model's ground state and spin waves (2 spins and 12 couplings per cell, supercells of some thousands of spins): 28 s on 16 vCPUs (AMD EPYC).", "Together these used 74 vCPU-minutes."]}}